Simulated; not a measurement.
{"formula": "URhGa5", "space_group": "P4/mmm", "property": "Bader charges", "method": {"name": "r²SCAN, with Bader's analysis of the density", "program": "our DFT code", "known_error": "In our tests on over 100 crystals, our DFT code's and VASP's mean charges of an element differed by 0.01 e in the median, and by about 0.3 e at most, in perchlorates, where our DFT code's match a calculation with all the electrons."}, "notes": ["Sites are numbered by element in the order of the structure's list, and are given only where an element's atoms differ by 0.05 e or more.", "A Bader charge is not an oxidation state: in a salt it's usually smaller, and in an alloy it also counts how the atoms share the space.", "Our own script averages the atoms' charges, and gives any maximum of the density on a bond between two like atoms of a non-metal or metalloid to those atoms.", "Electrons between the atoms, as in an electride, count as an atom's unless the density has a maximum there.", "The values leave out spin–orbit coupling.", "The remaining notes are on the crystal's structure and ground state.", "A partly filled 5f shell has several states in r²SCAN, and a calculation can end in one that is up to 0.1 eV per atom above the lowest, with another gap and another ranking of the magnetic orders. In our tests, r²SCAN's volumes for metals with moments on uranium ran from 4% too small to 7% too large.", "DFT can miss strong correlation in the 5f bands of uranium, so the real states at the Fermi level may be quite different.", "r²SCAN can give a metal moments that are too large, or that the real one lacks, and can choose the wrong order."], "caution": "The crystal's structure or ground state is in some doubt; see the notes after the results.", "structure": {"cell": {"a": 4.29, "c": 6.878}, "sites": [["U", "1a", 0, 0, 0], ["Rh", "1b", 0, 0, 0.5], ["Ga", "1c", 0.5, 0.5, 0], ["Ga", "4i", 0, 0.5, 0.3041]], "relaxed_in": "r²SCAN", "starting_structure": "a calculated one from the Materials Project"}, "values": {"mean_charges_e": {"U": 1.23, "Rh": -1.06, "Ga": -0.03}, "charges_of_unlike_sites_e": {"Ga1": -0.39, "Ga2": 0.06}, "mean_basin_volumes_Å3": {"U": 20.7, "Rh": 19.5, "Ga": 17.3}}, "ground_state": {"method": "r²SCAN", "program": "our DFT code", "energy_above_hull_meV_per_atom": 0, "magnetic_order": "antiferromagnetic"}, "notes_on_the_results": {"notes": ["The remaining notes are on the crystal's structure and ground state.", "The ground state's moments on uranium are the spins alone, without the orbital moments that spin–orbit coupling brings. The real moments on uranium, and their order, may be quite different, and in many such metals they vanish.", "Spin–orbit coupling takes the ground state's density of states at the Fermi level from 0.38 to 0.23 per eV per atom."]}, "run_times": {"this_property": ["Our DFT code, r²SCAN single point with Bader charges (14 atoms, 392 k-points, spin-polarised): 64 s on 16 vCPUs (AMD EPYC)."]}}